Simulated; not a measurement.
{"material": "amorphous SiO₂/largely crystalline HfO₂ with an oxide layer of 50% B and 50% Bi", "family": "dipole layers between amorphous silica and largely crystalline hafnia", "design": {"dopant": "Bi", "codopant": "B", "share": 50}, "added_cations_1e14_per_cm2": {"B": 3.63, "Bi": 3.63}, "method": "Learned potentials made this structure. NEP89 quenched the two films, and PET-MAD relaxed them, and then, with every mass set to 25 u, melted the middle of the stack at 5000 K, held it at 3200 K for 4.5 ps, cooled it to 1400 K in 9 ps and then to 100 K, and relaxed it. r²SCAN at 500 eV (PAW, Γ point, dipole correction) then relaxed it for up to 12 steps, towards 0.12 eV/Å. Atoms tagged 0 stayed where the potentials put them, and those tagged 2 moved as one body. The undoped stacks' and crystalline oxides' values were calculated beforehand in the DFT code, with the same PAW files. A threshold shift is the vacuum step of a blank, which is the same stack with a layer of HfO₂, less this stack's.", "check_against_measurements": "This method missed its check: for six elements, differences between mean shifts were 0.32 V off, where 0.25 was allowed and predicting no change gives 0.44. That supports a large change's direction, and not its size. The other quantities are unchecked. No measured shift was compared for B. No measured shift was compared for Bi.", "limits": "There is no silicon channel, gate metal or fixed charge, and the layer was put at the interface by hand. The potentials have no explicit long-range electrostatics. PET-MAD's energies favour large dipoles more than r²SCAN's do, so it probably exaggerates differences between layers. The slab's free faces can set its gap. The melt's height is fixed by an assumed volume for each oxide, which the added thickness mostly repeats.", "note": "This is one small glass. Its step scatters from glass to glass by 0.6 to 1.2 V, depending on the layer, so only the mean of many is a prediction. A state's shares are as the DFT code divides it among the atoms, and another division would give other shares.", "zero_of_the_shifts": "The blank only adds HfO₂ to HfO₂, which should shift nothing, yet its vacuum step lies 0.26 ± 0.05 V from that of the stack with no layer, for an unknown cause. So the zero of these shifts is unsure by about that much, and those from the blank were mostly more negative than the measured ones.", "threshold_shift_of_all_cells_V": {"mean": -0.601, "standard_error": 0.066, "cells": 128, "mean_from_the_stack_with_no_layer": -0.336}, "r2SCAN": {"vacuum_step_hafnia_less_silica_eV": -0.105, "slab_gap_eV": 3.468, "highest_filled_state_shares": {"Si": 0.0, "O": 0.95, "Hf": 0.04, "Bi": 0.01, "B": 0.0}, "lowest_empty_state_shares": {"Si": 0.03, "O": 0.44, "Hf": 0.0, "Bi": 0.53, "B": 0.0}, "threshold_shift_V": -1.403, "largest_force_left_eV_per_angstrom": 0.063, "dopants": {"B": {"effective_coordination_number": 2.9, "oxygen_bond_angstrom": 1.374, "share_of_its_oxygens_on_Si": 0.0, "share_of_its_oxygens_on_Hf": 0.91}, "Bi": {"effective_coordination_number": 3.57, "oxygen_bond_angstrom": 2.192, "share_of_its_oxygens_on_Si": 0.36, "share_of_its_oxygens_on_Hf": 0.64}}, "Si_O_Si_bridges": 45, "oxygens_on_one_Si": 6, "O_O_bonds": 0}, "structure_from_the_learned_potentials": {"cell_angstrom": [10.5, 10.5, 29.0], "elements": "Si O O O O O O Si O Si O O Si O Si Si O O O O O O O Si O Si Si Si O Si O O Si O Si O O O Si Si O O O O O O Si Si O O O O O O Si Si O O O O O Si Si O O O O Si O Si O Si O Hf Hf O Hf Hf Hf O O Hf Hf O O Hf Hf O Hf O O O O O O O Hf O Hf Hf O O O Hf O O O O O O Hf O O Hf O O O Hf O O O Hf O O O Hf O Hf O O O O O O O Hf Hf O Hf Hf O O O O O O O Bi Bi O O B B O B B O O O O O O Bi Bi", "tags": "00010101010100010110011010101001110000010110100111100011001011001011111012222121222122121121212221111221221122111111122222211221112121211221211111111111111111111111", "positions_angstrom": [[4.192, 7.309, 6.176], [10.113, 2.678, 6.852], [5.676, 0.878, 5.054], [5.127, 5.972, 9.971], [7.445, 2.252, 6.559], [1.692, 9.768, 11.488], [2.158, 2.069, 6.33], [5.767, 8.483, 11.703], [2.629, 6.923, 5.948], [1.551, 2.082, 13.467], [1.363, 6.406, 8.276], [2.631, 7.061, 10.366], [7.486, 5.762, 8.51], [6.693, 7.176, 8.397], [5.198, 10.013, 5.873], [8.479, 0.311, 9.752], [8.448, 8.192, 6.309], [7.856, 5.1, 9.882], [7.348, 8.287, 12.064], [10.499, 6.681, 5.909], [5.989, 3.708, 5.186], [4.262, 4.502, 12.132], [0.205, 7.665, 10.095], [3.377, 1.341, 7.126], [9.83, 8.982, 12.572], [1.363, 6.176, 6.648], [0.199, 10.208, 11.909], [5.959, 2.256, 5.936], [5.047, 7.14, 12.304], [1.162, 3.162, 7.012], [6.44, 9.789, 6.894], [9.2, 3.769, 11.567], [1.2, 6.382, 9.918], [9.879, 0.12, 10.558], [8.837, 1.728, 7.156], [5.156, 6.067, 5.816], [8.263, 9.516, 8.712], [6.666, 4.734, 7.556], [5.213, 7.354, 9.014], [0.328, 3.662, 11.444], [4.788, 8.552, 5.27], [5.507, 2.146, 11.916], [5.31, 8.56, 10.114], [4.737, 2.256, 7.036], [7.355, 0.555, 10.923], [1.644, 3.34, 8.567], [6.424, 5.077, 5.962], [6.353, 0.791, 12.223], [6.938, 1.007, 13.726], [0.858, 3.477, 12.964], [0.995, 2.328, 10.681], [8.926, 6.031, 7.827], [8.643, 1.626, 8.764], [3.774, 10.405, 6.542], [4.089, 2.903, 11.83], [8.227, 5.078, 11.434], [4.245, 7.67, 7.773], [7.83, 5.786, 5.461], [5.394, 9.947, 12.288], [1.404, 4.589, 6.325], [9.068, 6.364, 11.936], [8.74, 7.752, 12.727], [8.938, 6.659, 6.316], [8.978, 0.225, 6.544], [0.502, 0.853, 13.043], [2.813, 1.052, 8.623], [0.856, 4.991, 10.663], [2.244, 2.302, 9.608], [3.578, 2.823, 10.302], [5.259, 5.672, 11.595], [6.735, 5.102, 12.092], [8.029, 9.513, 7.102], [2.309, 7.309, 18.942], [9.562, 1.539, 23.52], [4.314, 9.372, 22.419], [0.815, 7.933, 23.943], [6.063, 1.537, 23.52], [2.749, 5.529, 19.731], [9.562, 6.788, 23.518], [8.309, 9.23, 16.178], [2.564, 8.255, 22.126], [7.812, 9.375, 22.422], [2.564, 6.785, 23.516], [4.28, 4.068, 20.24], [0.81, 5.492, 23.885], [0.813, 4.121, 22.417], [0.962, 3.091, 18.635], [7.808, 5.495, 23.892], [9.395, 5.442, 19.625], [4.69, 6.59, 19.525], [7.814, 2.687, 23.946], [7.722, 1.534, 19.685], [6.063, 3.007, 22.13], [0.899, 9.694, 20.236], [7.814, 7.936, 23.946], [4.312, 7.933, 23.944], [7.812, 4.125, 22.42], [10.157, 7.213, 19.598], [6.194, 5.223, 19.093], [6.29, 0.251, 19.818], [5.472, 5.504, 17.174], [2.563, 3.005, 22.125], [4.311, 2.684, 23.944], [2.53, 0.552, 19.806], [7.808, 0.246, 23.894], [9.551, 0.286, 21.935], [9.893, 4.283, 17.871], [4.283, 7.552, 16.676], [0.816, 2.683, 23.944], [2.559, 0.281, 21.934], [9.326, 0.659, 16.686], [0.954, 1.784, 20.213], [4.231, 9.598, 20.292], [2.699, 0.704, 16.297], [10.394, 7.578, 16.762], [3.234, 9.363, 15.498], [2.328, 7.18, 15.367], [0.814, 9.371, 22.418], [9.562, 8.26, 22.131], [6.058, 0.284, 21.934], [0.81, 0.242, 23.887], [4.313, 4.122, 22.417], [2.56, 5.531, 21.933], [9.271, 2.719, 16.043], [8.778, 5.052, 15.926], [6.063, 6.785, 23.519], [6.057, 5.534, 21.932], [0.607, 8.486, 18.542], [8.848, 7.391, 14.298], [7.753, 4.505, 20.27], [4.314, 0.242, 23.89], [5.728, 9.563, 18.124], [6.064, 8.258, 22.131], [2.592, 9.713, 18.147], [9.551, 5.535, 21.933], [4.107, 8.368, 18.724], [9.479, 0.59, 19.88], [9.563, 3.009, 22.131], [2.563, 1.536, 23.517], [8.452, 6.966, 16.338], [4.313, 5.491, 23.889], [4.452, 1.655, 19.806], [4.584, 1.3, 15.868], [0.776, 4.53, 20.196], [7.868, 6.232, 18.304], [7.257, 1.058, 16.531], [7.814, 9.597, 20.354], [6.265, 9.674, 15.95], [0.628, 8.461, 14.945], [5.735, 3.302, 18.61], [9.977, 1.719, 18.224], [5.417, 6.652, 16.531], [4.795, 2.955, 19.505], [1.856, 1.979, 15.026], [3.263, 8.029, 15.766], [9.301, 3.97, 16.568], [2.344, 1.706, 18.011], [6.454, 7.226, 15.872], [3.04, 2.11, 12.763], [9.572, 9.83, 18.316], [0.64, 10.342, 16.099], [2.423, 4.421, 18.221], [6.276, 2.418, 15.319], [1.882, 8.911, 9.62]]}, "structure_after_r2SCAN": {"cell_angstrom": [10.5, 10.5, 29.0], "elements": "Si O O O O O O Si O Si O O Si O Si Si O O O O O O O Si O Si Si Si O Si O O Si O Si O O O Si Si O O O O O O Si Si O O O O O O Si Si O O O O O Si Si O O O O Si O Si O Si O Hf Hf O Hf Hf Hf O O Hf Hf O O Hf Hf O Hf O O O O O O O Hf O Hf Hf O O O Hf O O O O O O Hf O O Hf O O O Hf O O O Hf O O O Hf O Hf O O O O O O O Hf Hf O Hf Hf O O O O O O O Bi Bi O O B B O B B O O O O O O Bi Bi", "tags": "00010101010100010110011010101001110000010110100111100011001011001011111012222121222122121121212221111221221122111111122222211221112121211221211111111111111111111111", "positions_angstrom": [[4.192, 7.309, 6.176], [10.113, 2.678, 6.852], [5.676, 0.878, 5.054], [5.145, 5.981, 9.967], [7.445, 2.252, 6.559], [1.721, 9.838, 11.501], [2.158, 2.069, 6.33], [5.755, 8.517, 11.686], [2.629, 6.923, 5.948], [1.583, 2.117, 13.434], [1.363, 6.406, 8.276], [2.723, 7.128, 10.331], [7.486, 5.762, 8.51], [6.693, 7.176, 8.397], [5.198, 10.013, 5.873], [8.505, 0.313, 9.728], [8.448, 8.192, 6.309], [7.788, 4.893, 9.789], [7.325, 8.348, 12.096], [10.499, 6.681, 5.909], [5.989, 3.708, 5.186], [4.329, 4.502, 12.111], [0.325, 7.786, 10.064], [3.377, 1.341, 7.126], [9.785, 9.098, 12.453], [1.363, 6.176, 6.648], [0.208, 10.305, 11.846], [5.959, 2.256, 5.936], [5.04, 7.17, 12.288], [1.162, 3.162, 7.012], [6.44, 9.789, 6.894], [9.289, 3.915, 11.605], [1.276, 6.467, 9.913], [9.954, 0.182, 10.452], [8.837, 1.728, 7.156], [5.156, 6.067, 5.816], [8.263, 9.516, 8.712], [6.666, 4.734, 7.556], [5.213, 7.354, 9.014], [0.409, 3.77, 11.485], [4.788, 8.552, 5.27], [5.571, 2.146, 11.933], [5.31, 8.58, 10.091], [4.737, 2.256, 7.036], [7.378, 0.533, 10.873], [1.644, 3.34, 8.567], [6.424, 5.077, 5.962], [6.42, 0.781, 12.199], [7.148, 0.912, 13.625], [0.952, 3.568, 12.999], [1.054, 2.428, 10.712], [8.926, 6.031, 7.827], [8.643, 1.626, 8.764], [3.774, 10.405, 6.542], [4.158, 2.902, 11.82], [8.244, 5.13, 11.304], [4.245, 7.67, 7.773], [7.83, 5.786, 5.461], [5.38, 9.987, 12.243], [1.404, 4.589, 6.325], [8.994, 6.559, 11.383], [8.805, 7.771, 12.458], [8.938, 6.659, 6.316], [8.978, 0.225, 6.544], [0.455, 0.982, 12.946], [2.813, 1.052, 8.623], [0.956, 5.096, 10.708], [2.282, 2.338, 9.62], [3.649, 2.819, 10.279], [5.296, 5.7, 11.594], [6.804, 5.208, 12.062], [8.029, 9.513, 7.102], [2.648, 6.959, 18.335], [9.934, 1.198, 22.899], [4.686, 9.032, 21.798], [1.187, 7.592, 23.322], [6.434, 1.196, 22.899], [3.095, 5.185, 19.106], [9.934, 6.448, 22.898], [8.622, 8.961, 15.533], [2.936, 7.915, 21.505], [8.183, 9.034, 21.801], [2.935, 6.444, 22.895], [4.706, 3.725, 19.582], [1.181, 5.152, 23.264], [1.185, 3.781, 21.796], [1.32, 2.745, 18.009], [8.18, 5.154, 23.271], [9.758, 5.109, 19.061], [5.027, 6.262, 18.965], [8.186, 2.346, 23.325], [8.135, 1.222, 19.135], [6.435, 2.667, 21.51], [1.256, 9.362, 19.616], [8.186, 7.596, 23.325], [4.684, 7.593, 23.324], [8.183, 3.784, 21.799], [10.517, 6.876, 18.985], [6.539, 4.912, 18.557], [6.699, -0.079, 19.177], [5.861, 5.178, 16.617], [2.935, 2.664, 21.504], [4.682, 2.343, 23.323], [2.891, 0.22, 19.233], [8.18, -0.095, 23.274], [9.923, -0.055, 21.314], [10.19, 3.915, 17.308], [4.648, 7.202, 16.121], [1.187, 2.343, 23.323], [2.93, -0.06, 21.313], [9.64, 0.259, 16.054], [1.287, 1.471, 19.628], [4.579, 9.276, 19.687], [2.979, 0.314, 15.834], [10.771, 7.21, 16.165], [3.567, 8.993, 14.948], [2.755, 6.763, 14.774], [1.185, 9.031, 21.797], [9.933, 7.919, 21.51], [6.43, -0.056, 21.313], [1.181, -0.098, 23.266], [4.684, 3.782, 21.796], [2.931, 5.19, 21.312], [9.279, 2.394, 15.565], [9.018, 4.757, 15.434], [6.435, 6.445, 22.898], [6.429, 5.193, 21.312], [0.959, 8.15, 17.93], [9.182, 7.043, 13.837], [8.104, 4.146, 19.659], [4.685, -0.098, 23.269], [6.088, 9.126, 17.56], [6.436, 7.918, 21.51], [2.93, 9.382, 17.549], [9.922, 5.194, 21.312], [4.452, 8.018, 18.154], [9.87, 0.262, 19.259], [9.934, 2.669, 21.51], [2.935, 1.195, 22.896], [8.78, 6.685, 15.866], [4.684, 5.151, 23.268], [4.873, 1.313, 19.191], [4.854, 0.938, 15.528], [1.145, 4.193, 19.574], [8.199, 5.955, 17.803], [7.515, 0.626, 16.387], [8.186, 9.254, 19.725], [6.536, 9.426, 15.4], [1.038, 7.981, 14.319], [6.105, 2.953, 17.912], [10.439, 1.306, 17.54], [5.795, 6.334, 15.972], [5.187, 2.596, 18.855], [1.899, 1.84, 14.972], [3.642, 7.656, 15.195], [9.495, 3.648, 16.061], [2.763, 1.374, 17.526], [6.811, 6.927, 15.308], [3.066, 2.118, 12.712], [9.902, 9.465, 17.695], [0.974, 9.864, 15.446], [2.783, 4.082, 17.599], [6.571, 2.24, 15.452], [2.006, 9.007, 9.631]]}, "run_times": ["melt and quench of 2 cells with the learned potential PET-MAD, 64 runs (164 atoms): 2,165 to 8,249 s each on 4 vCPUs (AMD EPYC, Intel Xeon).", "r²SCAN relaxation, 128 runs (164 atoms): 113 to 926 s each on 16 vCPUs (AMD EPYC, Intel Xeon).", "HSE06 single point, 4 runs (164 atoms): 850 to 1,168 s each on 16 vCPUs (Intel Xeon)."]}